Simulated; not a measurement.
{"formula": "ScHfTaO6", "space_group": "P4_2nm", "property": "phonon spectrum", "method": {"name": "harmonic phonons by finite displacements in r²SCAN", "program": "The DFT code for the forces and phonopy 4.13 for the interpolation, with our own scripts for the force constants and sums", "known_error": "In our tests of r²SCAN on insulators without moments, the highest optical frequency at Γ, without any longitudinal shift, was typically 1.3% from the measured one (91 crystals) and the entropy at 298 K 1.2% (62), with nine in ten within about 6 and 4%, but one soft polar mode was 30% too low."}, "notes": ["The force constants are from frozen waves at 6 distinct wavevectors, on a superlattice that is at least 9 Å across.", "The LO–TO splitting is from Born charges and ε∞ found by perturbation theory with r²SCAN.", "On a superlattice under 10 Å across the displacements may be off by 5% or more, since it has few of the long waves on which they rest.", "The sums over the modes are given whether or not the crystal survives to each temperature, and leave out anharmonicity and thermal expansion.", "An instability between the calculated wavevectors could be missed, as could a weak one to a uniform strain.", "The Debye temperature is that of a Debye spectrum with the same mean frequency, and can lie far from the usual one, which rests on the sound waves.", "The dispersion's lines are in the reciprocal axes of the conventional cell, and run from Γ up to the wave that doubles the primitive cell. A point with * is interpolated, which is least sure for the lowest branches, and can make a real mode imaginary. At ζ = 0 the longitudinal modes have their shift for that direction. On a superlattice under 10 Å across, a low mode with * can be off by half or more, as one was in our test of HfVGe.", "The values leave out spin–orbit coupling.", "The remaining notes are on the crystal's structure and ground state.", "In a wide-gap oxide of Ti, V, Nb, Ta, Mo or W, the gap in r²SCAN is typically 0 to 15% below the measured edge of absorption, by our tests."], "structure": {"cell": {"a": 4.789, "c": 9.481}, "sites": [["Sc", "2a", 0, 0, 0], ["Hf", "2a", 0, 0, 0.3329], ["Ta", "2a", 0, 0, 0.6671], ["O", "4c", 0.1904, 0.1904, 0.5073], ["O", "4c", 0.1931, 0.1931, 0.8248], ["O", "4c", 0.2046, 0.2046, 0.1698]], "relaxed_in": "r²SCAN", "starting_structure": "a calculated one from the Alexandria database"}, "values": {"has_imaginary_modes": false, "highest_frequency_cm-1": 836, "optical_frequencies_at_gamma_cm-1": [64, 64, 111, 112, 112, 130, 173, 173, 197, 211, 213, 220, 220, 229, 242, 242, 266, 266, 277, 293, 293, 296, 296, 320, 329, 337, 380, 406, 406, 413, 414, 422, 422, 440, 440, 474, 474, 500, 515, 515, 529, 553, 553, 563, 610, 628, 673, 696, 717, 808, 836], "frequencies_at_zone_boundary_cm-1": {"Z": [50, 50, 57, 57, 110, 110, 125, 125, 150, 150, 168, 168, 184, 184, 215, 215, 248, 248, 267, 267, 276, 276, 289, 289, 296, 296, 341, 341, 401, 401, 410, 410, 423, 423, 440, 440, 450, 450, 472, 472, 512, 512, 551, 551, 554, 554, 619, 619, 672, 672, 726, 726, 825, 825], "M": [58, 58, 66, 66, 90, 90, 97, 97, 154, 154, 213, 213, 227, 227, 229, 229, 240, 240, 265, 265, 279, 279, 315, 315, 317, 317, 337, 337, 342, 342, 356, 356, 422, 422, 434, 434, 458, 458, 462, 462, 489, 489, 492, 492, 517, 517, 559, 559, 696, 696, 758, 758, 810, 810], "A": [59, 59, 70, 70, 92, 92, 136, 141, 165, 165, 187, 191, 216, 216, 229, 229, 238, 238, 238, 239, 265, 267, 314, 316, 342, 342, 343, 348, 352, 352, 396, 402, 407, 407, 418, 423, 443, 443, 463, 463, 487, 487, 493, 506, 512, 512, 561, 561, 690, 697, 758, 764, 807, 809], "X": [80, 80, 111, 111, 123, 123, 129, 129, 131, 131, 175, 175, 209, 209, 227, 227, 241, 241, 258, 258, 286, 286, 294, 294, 310, 310, 346, 346, 366, 366, 382, 382, 409, 409, 427, 427, 452, 452, 490, 490, 513, 513, 547, 547, 585, 585, 605, 605, 664, 664, 745, 745, 813, 813], "R": [90, 90, 97, 97, 122, 122, 138, 138, 149, 149, 184, 184, 192, 192, 224, 224, 236, 236, 245, 245, 279, 279, 288, 288, 317, 317, 353, 353, 360, 360, 408, 408, 412, 412, 432, 432, 445, 445, 481, 481, 514, 514, 547, 547, 587, 587, 604, 604, 662, 662, 751, 751, 808, 808]}, "dispersion_cm-1": {"(ζ, 0, 0)": {"ζ = 0": [0, 0, 0, 64, 64, 111, 112, 113, 130, 173, 177, 197, 211, 213, 220, 229, 242, 242, 258, 266, 277, 289, 293, 294, 296, 320, 329, 337, 359, 380, 406, 407, 413, 414, 421, 426, 440, 442, 474, 500, 505, 515, 529, 552, 553, 563, 610, 628, 673, 696, 717, 769, 808, 836], "ζ = 1/4*": [56, 75, 80, 85, 97, 109, 111, 119, 155, 157, 159, 193, 195, 210, 217, 239, 243, 243, 266, 274, 278, 283, 292, 293, 304, 312, 334, 338, 356, 374, 394, 401, 408, 414, 427, 428, 444, 448, 485, 488, 514, 522, 527, 530, 569, 591, 603, 616, 674, 682, 720, 770, 804, 828], "ζ = 1/2": [80, 80, 111, 111, 123, 123, 129, 129, 131, 131, 175, 175, 209, 209, 227, 227, 241, 241, 258, 258, 286, 286, 294, 294, 310, 310, 346, 346, 366, 366, 382, 382, 409, 409, 427, 427, 452, 452, 490, 490, 513, 513, 547, 547, 585, 585, 605, 605, 664, 664, 745, 745, 813, 813]}, "(ζ, ζ, 0)": {"ζ = 0": [0, 0, 0, 64, 64, 111, 112, 113, 130, 173, 177, 197, 211, 213, 220, 229, 242, 242, 258, 266, 277, 289, 293, 294, 296, 320, 329, 337, 359, 380, 406, 407, 413, 414, 421, 426, 440, 442, 474, 500, 505, 515, 529, 552, 553, 563, 610, 628, 673, 696, 717, 769, 808, 836], "ζ = 1/4*": [61, 69, 69, 92, 103, 112, 124, 126, 129, 166, 179, 184, 206, 209, 219, 237, 246, 259, 265, 267, 271, 272, 289, 302, 310, 323, 332, 349, 350, 361, 382, 391, 400, 421, 424, 435, 448, 451, 471, 489, 504, 516, 518, 519, 560, 570, 582, 597, 666, 699, 734, 775, 810, 822], "ζ = 1/2": [58, 58, 66, 66, 90, 90, 97, 97, 154, 154, 213, 213, 227, 227, 229, 229, 240, 240, 265, 265, 279, 279, 315, 315, 317, 317, 337, 337, 342, 342, 356, 356, 422, 422, 434, 434, 458, 458, 462, 462, 489, 489, 492, 492, 517, 517, 559, 559, 696, 696, 758, 758, 810, 810]}, "(0, 0, ζ)": {"ζ = 0": [0, 0, 0, 64, 64, 111, 112, 112, 130, 173, 173, 197, 211, 213, 220, 220, 233, 242, 242, 266, 266, 293, 293, 296, 296, 320, 329, 332, 380, 406, 406, 413, 414, 421, 421, 440, 440, 474, 474, 498, 515, 515, 524, 553, 553, 563, 610, 628, 673, 673, 717, 735, 812, 836], "ζ = 1/4*": [31, 31, 63, 63, 68, 111, 111, 126, 135, 170, 170, 173, 193, 216, 217, 217, 241, 246, 246, 266, 266, 292, 292, 296, 296, 306, 335, 337, 388, 407, 407, 410, 423, 423, 424, 440, 440, 473, 473, 480, 513, 513, 536, 553, 553, 560, 612, 626, 672, 672, 720, 732, 816, 833], "ζ = 1/2": [50, 50, 57, 57, 110, 110, 125, 125, 150, 150, 168, 168, 184, 184, 215, 215, 248, 248, 267, 267, 276, 276, 289, 289, 296, 296, 341, 341, 401, 401, 410, 410, 423, 423, 440, 440, 450, 450, 472, 472, 512, 512, 551, 551, 554, 554, 619, 619, 672, 672, 726, 726, 825, 825]}}, "density_of_states": {"bin_width_cm-1": 50, "percent_of_modes": [0, 7, 9, 7, 10, 11, 7, 7, 12, 6, 7, 5, 2, 4, 1, 2, 4]}, "mean_frequency_cm-1": 365, "mean_frequency_by_element_cm-1": {"Sc": 277, "Hf": 152, "Ta": 172, "O": 447}, "debye_temperature_of_the_mean_frequency_K": 699, "widest_gap_cm-1": 31, "branch_groups": [{"branches": 48, "range_cm-1": [0, 628], "kinetic_energy_percent": {"O": 63, "Hf": 12, "Ta": 12, "Sc": 12}}, {"branches": 2, "range_cm-1": [659, 699], "kinetic_energy_percent": {"O": 98}}, {"branches": 2, "range_cm-1": [717, 779], "kinetic_energy_percent": {"O": 94}}, {"branches": 2, "range_cm-1": [804, 836], "kinetic_energy_percent": {"O": 98}}], "zero_point_energy_meV_per_atom": 67.8, "vibrational_free_energy_meV_per_atom": {"50 K": 68, "100 K": 66, "200 K": 58, "298 K": 42, "600 K": -43, "1000 K": -210}, "vibrational_entropy_J_per_K_mol_atoms": {"50 K": 1.2, "100 K": 4.5, "200 K": 12.1, "298 K": 18.9, "600 K": 33.8, "1000 K": 45.9}, "isochoric_heat_capacity_J_per_K_mol_atoms": {"50 K": 2.7, "100 K": 7.4, "200 K": 14.9, "298 K": 18.9, "600 K": 23.1, "1000 K": 24.2}, "isochoric_specific_heat_at_298_K_J_per_g_K": 0.34, "mean_on_site_force_constant_N_per_m": {"Sc": 235, "Hf": 344, "Ta": 454, "O": 218}, "rms_displacement_along_one_axis_at_298_K_Å": {"Sc": 0.066, "Hf": 0.061, "Ta": 0.057, "O": 0.074}, "rms_displacement_along_one_axis_at_0_K_Å": {"Sc": 0.041, "Hf": 0.029, "Ta": 0.027, "O": 0.054}, "rms_displacement_by_axis_at_298_K_Å": {"Sc": {"c": 0.058, "perpendicular to c": 0.07}, "Hf": {"c": 0.054, "perpendicular to c": 0.065}, "Ta": {"c": 0.052, "perpendicular to c": 0.059}, "O": {"c": 0.067, "perpendicular to c": 0.077}}}, "ground_state": {"method": "r²SCAN", "program": "dft", "energy_above_hull_meV_per_atom": 29, "magnetic_order": "none"}, "notes_on_the_results": {"notes": ["The optical frequencies at Γ are without the shift of the longitudinal modes, which takes none above the highest.", "The zone's boundary is listed only where a wave doubles the cell. The softest mode there has 48% of its kinetic energy on Hf and 39% on Ta, and moves the atoms mostly perpendicular to c. Hf moves furthest."]}, "run_times": {"this_property": ["r²SCAN single point, 19 runs (18 atoms, 64 k-points): 18 to 37 s each on 4 vCPUs (AMD EPYC), summing to 9.6 min.", "r²SCAN single point, 56 runs (36 atoms, 32 k-points): 17 to 29 s each on 16 vCPUs, summing to 20 min.", "r²SCAN DFPT permittivity and Born charges with their ground state (18 atoms, 75 k-points, further k-points of its own for the field's response): 17 s on 16 vCPUs (AMD EPYC).", "phonopy, phonon spectrum and thermal properties from given force constants (18 atoms): 3 s on 4 vCPUs (AMD EPYC).", "phonopy, phonon density of states from given force constants (18 atoms): 2 s on 4 vCPUs (AMD EPYC).", "phonopy, phonon dispersion from given force constants (18 atoms): 2 s on 4 vCPUs (AMD EPYC).", "Together these used 6.0 vCPU-hours."]}}